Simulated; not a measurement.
{"formula": "Ba2LaGaSe5", "space_group": "Cmc2_1", "property": "effective masses", "method": {"name": "r²SCAN+rVV10 without spin–orbit coupling or phonons, as the bare bands' conductivity masses, averaged over each edge's carriers at 300 K", "program": "The DFT code and BoltzTraP2 26.3.1", "known_error": "In our tests against HSE06 with spin–orbit coupling, r²SCAN's mean masses were 8% off for the electrons of 12 semiconductors and 13% off for the holes of nine, which were mostly too light."}, "notes": ["A carrier's mass is the harmonic mean over directions.", "The distance to the next band is the least at one k-point, among the states within 0.1 eV of the edge.", "The remaining notes are on the crystal's structure and ground state.", "The gap in r²SCAN+rVV10 is typically 20 to 30% too narrow, by our tests."], "caution": "The crystal's structure or ground state is in some doubt; see the notes after the results.", "values": {"electron_mass_mₑ": 0.29, "electron_masses_by_direction_mₑ": {"along a": 0.16, "along c": 0.36, "along b": 0.82}, "electron_density_of_states_mass_mₑ": 0.33, "effective_density_of_conduction_states_at_300_K_per_cm3": 4.8e+18, "conduction_bottom_at": "Γ", "distance_to_the_next_conduction_band_eV": 0.47, "hole_mass_mₑ": 0.86, "hole_masses_by_direction_mₑ": {"along b": 0.36, "along a": 2.5, "along c": 3.4}, "hole_density_of_states_mass_mₑ": 1.3, "effective_density_of_valence_states_at_300_K_per_cm3": 3.8e+19, "valence_top_at": "Γ", "distance_to_the_next_valence_band_eV": 0.0}, "structure": {"cell": {"a": 4.285, "b": 18.936, "c": 13.461}, "sites": [["Ba", "4a", 0, 0.1187, 0], ["Ba", "4a", 0, 0.1243, 0.3495], ["La", "4a", 0, 0.1984, 0.6552], ["Ga", "4a", 0, 0.4457, 0.2691], ["Se", "4a", 0, 0.0322, 0.6711], ["Se", "4a", 0, 0.2987, 0.006], ["Se", "4a", 0, 0.3201, 0.3156], ["Se", "4a", 0, 0.3503, 0.6738], ["Se", "4a", 0, 0.4957, 0.9228]], "relaxed_in": "r²SCAN+rVV10", "starting_structure": "a guess, made by putting other elements into a known structure and scaling its cell"}, "ground_state": {"method": "r²SCAN+rVV10", "program": "dft", "energy_above_hull_meV_per_atom": 28, "magnetic_order": "none"}, "notes_on_the_results": {"notes": ["The remaining notes are on the crystal's structure and ground state.", "The crystal's relaxation moved far from the starting structure.", "The crystal lies 28 meV per atom above another structure of this formula, one from OQMD in space group Pnma."]}, "run_times": {"this_property": ["r²SCAN+rVV10 single point with band energies, 6 runs (18 atoms, 20 k-points): from 23 s (bands at 28 k-points) to 1.8 min (bands at 146 k-points) on 16 vCPUs, summing to 7.2 min.", "BoltzTraP2, band interpolation and Boltzmann transport (18 atoms, 9 bands, 496 irreducible k-points): 11 s on 4 vCPUs (AMD EPYC).", "Together these used 1.9 vCPU-hours."]}}